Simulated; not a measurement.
{"material": "amorphous SiO₂/largely crystalline HfO₂ with an oxide layer of Al, at 10.9×10¹⁴ cations/cm²", "family": "thinner and thicker dipole layers between amorphous silica and largely crystalline hafnia", "design": {"dopant": "Al", "codopant": null, "share": 50, "cations": 12}, "added_cations_1e14_per_cm2": {"Al": 10.88}, "method": "Learned potentials made this structure. NEP89 quenched the two films, and PET-MAD relaxed them, and then, with every mass set to 25 u, melted the middle of the stack at 5000 K, held it at 3200 K for 4.5 ps, cooled it to 1400 K in 9 ps and then to 100 K, and relaxed it. r²SCAN at 500 eV (PAW, Γ point, dipole correction) then relaxed it for up to 12 steps, towards 0.12 eV/Å. Atoms tagged 0 stayed where the potentials put them, and those tagged 2 moved as one body. The undoped stacks' and crystalline oxides' values were calculated beforehand in the DFT code, with the same PAW files. A threshold shift is the vacuum step of a blank, which is the same stack with a layer of HfO₂, less this stack's. The blank's layer has as many cations as this one. What HSE06 adds to the blank is taken from a blank with eight. No cell was tested for whether bonds still join the silica to the hafnia.", "check_against_measurements": "At this dose the method failed its check. With La, Al and Y, mean shifts from the blank were 0.37 V off, where predicting no shift gives 0.29, though the three came out in the measured order. From the stack with no layer, which wasn't the check's zero, they were 0.20 V off. The measured values were interpolated or scaled from other doses, and the other elements and quantities are unchecked at this one. Measured with Al alone, in other stacks: +40 mV for each 10¹⁴/cm² (Suarez-Segovia et al., IEEE Electron Device Letters), and +0.12 V for 0.56 nm of its oxide (Zheng et al., IEEE Transactions on Electron Devices, 2022).", "limits": "There is no silicon channel, gate metal or fixed charge, and the layer was put at the interface by hand. The potentials have no explicit long-range electrostatics. PET-MAD's energies favour large dipoles more than r²SCAN's do, so it probably exaggerates differences between layers. The slab's free faces can set its gap. The melt's height is fixed by an assumed volume for each oxide, which the added thickness mostly repeats.", "note": "This is one small glass. Its step scatters from glass to glass by 0.6 to 1.2 V, depending on the layer, so only the mean of many is a prediction. A state's shares are as the DFT code divides it among the atoms, and another division would give other shares.", "zero_of_the_shifts": "The blank only adds HfO₂ to HfO₂, which should shift nothing, yet its vacuum step lies 0.41 ± 0.05 V from that of the stack with no layer, for an unknown cause. So the zero of these shifts is unsure by about that much, and those from the blank were mostly more negative than the measured ones.", "threshold_shift_of_all_cells_V": {"mean": 0.295, "standard_error": 0.088, "cells": 125, "mean_from_the_stack_with_no_layer": 0.718}, "r2SCAN": {"vacuum_step_hafnia_less_silica_eV": -0.741, "slab_gap_eV": 4.244, "highest_filled_state_shares": {"O": 0.95, "Si": 0.0, "Hf": 0.05, "Al": 0.0}, "lowest_empty_state_shares": {"O": 0.52, "Si": 0.08, "Hf": 0.34, "Al": 0.06}, "threshold_shift_V": -0.616, "largest_force_left_eV_per_angstrom": 0.093, "dopants": {"Al": {"effective_coordination_number": 4.39, "oxygen_bond_angstrom": 1.817, "share_of_its_oxygens_on_Si": 0.39, "share_of_its_oxygens_on_Hf": 0.53}}, "Si_O_Si_bridges": 41, "oxygens_on_one_Si": 15, "O_O_bonds": 0}, "structure_from_the_learned_potentials": {"cell_angstrom": [10.5, 10.5, 29.0], "elements": "O Si O Si O O O Si Si Si Si O O O O O O O Si O O O O O O O O Si Si O O O Si Si Si Si O O O O O Si O Si Si O O Si O O O Si Si Si O O Si O O O O O O O O O O Si Si O O Si O O O O Hf O Hf O Hf O O O O O O O Hf O O O O Hf O Hf Hf Hf Hf Hf O O O O O O O O Hf Hf O O O O O O O O Hf Hf O O Hf O Hf O O Hf O Hf O Hf O O Hf O Hf O Hf Hf O Hf O O O O Al Al O O Al O Al O Al Al O Al O O O O O O O O O Al O Al Al O Al Al", "tags": "111000110111011110001100110111010010110011110001111000000001000001000001122112111111121221121221221122221211112111222112122222222112112122121122111111111111111111111111111111", "positions_angstrom": [[6.128, 6.17, 11.252], [3.051, 1.768, 12.137], [6.793, 2.058, 10.158], [8.991, 2.382, 6.186], [5.299, 9.043, 7.085], [9.316, 6.219, 5.1], [2.78, 0.481, 13.094], [9.756, 1.334, 11.057], [4.609, 7.704, 7.668], [1.132, 3.818, 10.917], [6.672, 1.242, 11.552], [0.285, 0.11, 11.357], [9.418, 9.768, 7.447], [8.262, 0.486, 11.745], [6.776, 5.433, 8.996], [0.829, 5.2, 11.626], [4.204, 5.165, 9.528], [3.86, 3.095, 7.973], [1.38, 1.75, 6.545], [6.755, 5.609, 5.092], [6.312, 3.311, 17.758], [4.934, 7.555, 9.256], [10.026, 8.776, 5.099], [5.055, 3.831, 5.834], [1.805, 2.95, 12.34], [9.057, 1.036, 9.551], [8.08, 2.36, 7.54], [5.519, 6.08, 9.74], [7.75, 6.338, 11.501], [7.921, 7.908, 11.814], [10.437, 7.407, 7.298], [7.703, 10.003, 13.988], [5.292, 5.45, 5.766], [2.692, 6.386, 6.117], [2.555, 0.681, 9.188], [8.342, 5.941, 8.726], [8.69, 5.951, 15.448], [8.819, 5.798, 10.304], [0.071, 2.704, 6.458], [8.96, 0.892, 5.481], [1.973, 4.043, 9.569], [2.411, 6.571, 15.327], [10.463, 2.77, 10.548], [0.836, 9.245, 10.659], [9.948, 10.167, 5.949], [8.339, 5.241, 7.285], [8.464, 3.611, 5.267], [7.665, 1.442, 8.837], [9.752, 1.977, 12.737], [1.443, 8.187, 11.677], [4.462, 2.393, 12.557], [4.161, 2.634, 6.451], [5.199, 0.071, 7.6], [8.218, 5.172, 5.666], [0.951, 0.298, 5.947], [2.693, 2.35, 5.779], [10.4, 7.28, 5.667], [2.547, 5.174, 7.21], [3.906, 0.121, 8.578], [10.175, 8.553, 9.769], [8.208, 7.57, 8.566], [5.4, 6.366, 7.133], [3.919, 6.022, 5.083], [6.625, 0.3, 8.308], [1.715, 1.569, 8.108], [2.889, 1.5, 10.553], [4.995, 1.237, 6.474], [9.597, 8.398, 8.297], [3.162, 4.442, 8.538], [3.12, 7.67, 7.011], [1.366, 6.71, 5.265], [9.228, 5.745, 13.9], [2.718, 2.669, 19.962], [1.805, 9.749, 23.913], [1.806, 6.251, 23.917], [10.423, 2.763, 20.202], [5.133, 7.46, 16.327], [1.803, 2.748, 23.914], [5.078, 4.216, 16.452], [2.726, 0.191, 16.124], [6.546, 0.813, 18.922], [10.377, 6.465, 20.16], [0.164, 0.693, 17.771], [5.501, 6.202, 20.24], [2.486, 10.109, 19.24], [4.21, 4.501, 21.904], [8.143, 10.015, 19.568], [9.46, 4.507, 21.902], [2.956, 8.0, 23.489], [0.122, 9.749, 20.305], [5.242, 8.677, 14.752], [9.463, 7.999, 21.904], [4.901, 8.368, 18.004], [2.952, 0.999, 23.486], [6.731, 1.002, 22.1], [9.362, 8.282, 19.742], [0.37, 9.749, 22.384], [5.621, 6.251, 22.388], [1.796, 9.268, 17.69], [5.893, 8.021, 19.614], [9.456, 1.006, 21.901], [1.485, 4.501, 22.099], [9.496, 9.753, 23.852], [9.494, 2.753, 23.853], [1.134, 4.857, 18.706], [9.498, 6.251, 23.859], [2.771, 8.178, 15.662], [5.221, 0.579, 14.746], [3.656, 1.009, 19.891], [9.7, 4.585, 19.659], [6.735, 4.502, 22.098], [10.467, 8.288, 18.044], [8.236, 1.932, 18.654], [2.308, 7.467, 18.188], [4.206, 1.0, 21.903], [7.057, 6.25, 23.916], [4.247, 9.752, 23.861], [4.709, 1.066, 18.248], [9.75, 0.946, 19.602], [8.202, 1.001, 23.485], [5.542, 9.933, 20.238], [4.247, 6.248, 23.857], [8.206, 8.0, 23.488], [1.49, 8.0, 22.098], [2.952, 4.498, 23.488], [7.054, 2.753, 23.915], [6.737, 7.999, 22.099], [5.617, 2.752, 22.387], [7.056, 9.749, 23.914], [7.813, 2.376, 16.617], [4.007, 2.919, 15.253], [5.618, 9.75, 22.388], [8.983, 1.609, 15.218], [9.703, 3.421, 16.928], [0.367, 2.751, 22.384], [7.652, 7.501, 18.801], [8.204, 4.501, 23.487], [1.481, 1.0, 22.097], [3.612, 9.884, 14.527], [0.369, 6.252, 22.388], [5.728, 2.438, 20.26], [5.863, 4.285, 19.529], [4.212, 8.006, 21.906], [4.244, 2.75, 23.856], [1.852, 9.784, 9.535], [7.127, 8.218, 16.258], [6.659, 9.823, 15.433], [0.439, 2.912, 13.654], [2.289, 6.385, 13.762], [1.15, 2.135, 15.051], [8.419, 1.156, 13.631], [9.504, 5.899, 17.733], [0.338, 2.073, 16.69], [6.987, 0.496, 16.838], [0.815, 6.551, 18.176], [7.947, 6.777, 17.038], [1.132, 6.002, 16.213], [2.467, 3.746, 18.652], [10.137, 6.947, 13.438], [8.079, 5.42, 12.821], [3.857, 5.866, 15.803], [1.973, 2.706, 17.286], [6.489, 3.212, 15.249], [10.188, 4.407, 14.326], [5.934, 10.316, 11.719], [6.894, 2.024, 12.996], [7.776, 4.65, 19.503], [10.082, 5.026, 16.221], [6.315, 5.872, 16.848], [2.735, 1.958, 15.913], [1.098, 6.7, 12.51], [4.097, 4.4, 18.248], [5.397, 2.257, 14.098], [7.366, 9.417, 12.321]]}, "structure_after_r2SCAN": {"cell_angstrom": [10.5, 10.5, 29.0], "elements": "O Si O Si O O O Si Si Si Si O O O O O O O Si O O O O O O O O Si Si O O O Si Si Si Si O O O O O Si O Si Si O O Si O O O Si Si Si O O Si O O O O O O O O O O Si Si O O Si O O O O Hf O Hf O Hf O O O O O O O Hf O O O O Hf O Hf Hf Hf Hf Hf O O O O O O O O Hf Hf O O O O O O O O Hf Hf O O Hf O Hf O O Hf O Hf O Hf O O Hf O Hf O Hf Hf O Hf O O O O Al Al O O Al O Al O Al Al O Al O O O O O O O O O Al O Al Al O Al Al", "tags": "111000110111011110001100110111010010110011110001111000000001000001000001122112111111121221121221221122221211112111222112122222222112112122121122111111111111111111111111111111", "positions_angstrom": [[6.101, 6.177, 11.24], [3.039, 1.848, 12.07], [6.805, 2.093, 10.13], [8.991, 2.382, 6.186], [5.299, 9.043, 7.085], [9.316, 6.219, 5.1], [2.746, 0.556, 12.997], [9.744, 1.342, 11.028], [4.609, 7.704, 7.668], [1.084, 3.843, 10.843], [6.684, 1.285, 11.53], [0.273, 0.12, 11.344], [9.418, 9.768, 7.447], [8.26, 0.522, 11.722], [6.767, 5.442, 8.985], [0.744, 5.221, 11.538], [4.197, 5.153, 9.535], [3.86, 3.095, 7.973], [1.38, 1.75, 6.545], [6.755, 5.609, 5.092], [6.184, 3.406, 17.633], [4.915, 7.55, 9.253], [10.026, 8.776, 5.099], [5.055, 3.831, 5.834], [1.79, 3.021, 12.249], [9.051, 1.012, 9.526], [8.08, 2.36, 7.54], [5.506, 6.078, 9.734], [7.718, 6.373, 11.476], [7.864, 7.949, 11.778], [10.437, 7.407, 7.298], [7.705, 10.086, 13.96], [5.292, 5.45, 5.766], [2.692, 6.386, 6.117], [2.558, 0.69, 9.176], [8.342, 5.941, 8.726], [8.645, 6.063, 15.354], [8.803, 5.809, 10.299], [0.071, 2.704, 6.458], [8.96, 0.892, 5.481], [1.934, 4.068, 9.512], [2.328, 6.64, 15.202], [10.435, 2.774, 10.478], [0.835, 9.265, 10.644], [9.948, 10.167, 5.949], [8.339, 5.241, 7.285], [8.464, 3.611, 5.267], [7.664, 1.443, 8.828], [9.739, 2.037, 12.68], [1.47, 8.206, 11.641], [4.446, 2.48, 12.481], [4.161, 2.634, 6.451], [5.199, 0.071, 7.6], [8.218, 5.172, 5.666], [0.951, 0.298, 5.947], [2.693, 2.35, 5.779], [10.4, 7.28, 5.667], [2.547, 5.174, 7.21], [3.906, 0.121, 8.578], [10.181, 8.552, 9.763], [8.208, 7.57, 8.566], [5.4, 6.366, 7.133], [3.919, 6.022, 5.083], [6.625, 0.3, 8.308], [1.715, 1.569, 8.108], [2.891, 1.564, 10.494], [4.995, 1.237, 6.474], [9.597, 8.398, 8.297], [3.162, 4.442, 8.538], [3.12, 7.67, 7.011], [1.366, 6.71, 5.265], [9.193, 5.814, 13.831], [2.576, 2.816, 19.812], [1.65, 9.907, 23.737], [1.651, 6.41, 23.742], [10.288, 2.907, 20.031], [5.063, 7.548, 16.162], [1.648, 2.907, 23.738], [4.97, 4.316, 16.315], [2.644, 0.264, 16.01], [6.393, 0.987, 18.771], [10.271, 6.623, 19.991], [0.024, 0.783, 17.597], [5.351, 6.358, 20.065], [2.317, 10.278, 19.095], [4.055, 4.66, 21.728], [7.99, 10.168, 19.412], [9.305, 4.665, 21.727], [2.801, 8.158, 23.313], [-0.029, 9.894, 20.138], [5.194, 8.758, 14.587], [9.308, 8.157, 21.728], [4.792, 8.506, 17.805], [2.797, 1.158, 23.31], [6.576, 1.16, 21.925], [9.198, 8.441, 19.586], [0.215, 9.908, 22.208], [5.466, 6.409, 22.212], [1.632, 9.433, 17.551], [5.724, 8.18, 19.454], [9.302, 1.164, 21.725], [1.33, 4.66, 21.923], [9.341, 9.912, 23.676], [9.339, 2.912, 23.678], [1.005, 4.998, 18.552], [9.343, 6.409, 23.684], [2.692, 8.247, 15.459], [5.169, 0.65, 14.66], [3.508, 1.16, 19.723], [9.557, 4.721, 19.497], [6.58, 4.661, 21.922], [10.313, 8.418, 17.9], [8.106, 2.092, 18.53], [2.172, 7.655, 18.088], [4.051, 1.159, 21.728], [6.902, 6.409, 23.741], [4.092, 9.91, 23.686], [4.555, 1.201, 18.067], [9.626, 1.091, 19.431], [8.047, 1.16, 23.31], [5.38, 10.1, 20.061], [4.092, 6.407, 23.681], [8.051, 8.158, 23.312], [1.335, 8.159, 21.922], [2.798, 4.657, 23.312], [6.899, 2.911, 23.739], [6.582, 8.158, 21.924], [5.462, 2.91, 22.212], [6.901, 9.908, 23.738], [7.717, 2.534, 16.529], [3.928, 2.966, 15.166], [5.463, 9.908, 22.213], [9.019, 1.71, 15.201], [9.602, 3.551, 16.835], [0.212, 2.91, 22.209], [7.492, 7.641, 18.674], [8.049, 4.66, 23.311], [1.326, 1.159, 21.921], [3.55, 9.958, 14.428], [0.214, 6.41, 22.212], [5.575, 2.587, 20.092], [5.716, 4.443, 19.379], [4.057, 8.165, 21.731], [4.089, 2.909, 23.68], [1.848, 9.803, 9.523], [7.045, 8.316, 16.134], [6.579, 9.928, 15.346], [0.42, 3.028, 13.545], [2.218, 6.334, 13.654], [1.11, 2.197, 14.894], [8.428, 1.226, 13.612], [9.383, 6.033, 17.637], [0.13, 2.124, 16.436], [6.908, 0.646, 16.7], [0.693, 6.723, 18.146], [7.848, 6.887, 16.936], [1.05, 6.13, 16.101], [2.31, 3.858, 18.479], [10.081, 7.012, 13.312], [8.031, 5.449, 12.783], [3.776, 5.957, 15.688], [1.791, 2.8, 17.148], [6.42, 3.329, 15.128], [10.153, 4.489, 14.246], [5.928, 10.371, 11.689], [6.887, 2.072, 12.966], [7.631, 4.791, 19.329], [10.029, 5.152, 16.172], [6.23, 5.965, 16.734], [2.634, 2.037, 15.847], [1.051, 6.712, 12.422], [3.958, 4.493, 18.084], [5.345, 2.327, 14.033], [7.344, 9.463, 12.31]]}, "run_times": ["melt and quench of 2 cells with the learned potential PET-MAD, 64 runs (174 atoms): 3,056 to 6,190 s each on 4 vCPUs (AMD EPYC).", "r²SCAN relaxation, 128 runs (174 atoms): 103 to 1,002 s each on 16 vCPUs (AMD EPYC, Intel Xeon).", "HSE06 single point, 4 runs (174 atoms): 357 to 930 s each on 16 vCPUs (AMD EPYC, Intel Xeon)."]}